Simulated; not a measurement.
{"formula": "La2MoC2", "space_group": "Pnma", "property": "plasma frequency and Fermi velocity", "method": {"name": "r²SCAN", "program": "The DFT code and BoltzTraP2 26.3.1", "known_error": "In our tests on 28 metals, its plasma frequencies missed the measured ones by 13% in the median and were mostly too high, most of all in the magnets Fe and FeSn, at 1.7 and 2.6 times the measured."}, "notes": ["BoltzTraP2 interpolated the bands from 630 irreducible k-points. The sums over the Fermi surface are at 300 K, without spin–orbit coupling. The plasma frequency is Drude's, unscreened. All electrons are taken to have one mean free path λ, which isn't calculated. Correlations that make electrons heavier are left out."], "values": {"plasma_frequency_eV": 2.46, "rms_fermi_velocity_1e5_m_per_s": 3.04, "resistivity_times_mean_free_path_1e-16_ohm_m2": 27.2, "lowest_plasma_frequency_eV": 2.05, "highest_plasma_frequency_eV": 2.68, "resistivity_times_mean_free_path_along_best_axis_1e-16_ohm_m2": 22.5, "resistivity_times_mean_free_path_along_worst_axis_1e-16_ohm_m2": 37.6}, "structure": {"cell": {"a": 6.84, "b": 5.508, "c": 10.583}, "sites": [["La", "4c", 0.032, 0.25, 0.2155], ["La", "4c", 0.1911, 0.25, 0.5491], ["Mo", "4c", 0.226, 0.25, 0.8558], ["C", "4c", 0.3011, 0.25, 0.0313], ["C", "4c", 0.4611, 0.25, 0.7427]], "relaxed_in": "r²SCAN", "starting_structure": "a calculated one from the Alexandria database"}, "ground_state": {"method": "r²SCAN", "program": "dft", "energy_above_hull_meV_per_atom": 34, "magnetic_order": "none"}, "notes_on_the_results": {"notes": ["The plasma frequency is 2.68 eV along a, 2.59 along b and 2.05 along c, with a root mean square of 2.46. On their own k-mesh, these sums have 0.50 states per eV and atom at the Fermi level.", "The resistivity times λ is 22.5 × 10⁻¹⁶ Ω m² along a, 25.5 along b and 37.6 along c, with a harmonic mean of 27.2.", "The remaining notes are on the crystal's structure and ground state.", "The crystal lies 34 meV per atom above another structure of this formula, one built by analogy with a form of Pr₂MoC₂, in space group P4_2/mnm."]}, "run_times": {"this_property": ["r²SCAN single point with band energies, 7 runs (20 atoms, 120 k-points): from 20 s (bands at 42 k-points) to 68 s (bands at 320 k-points) on 16 vCPUs (Intel Xeon), summing to 6.1 min.", "BoltzTraP2, band interpolation and Boltzmann transport, 4 runs (20 atoms, 8 bands): from 2 s (42 irreducible k-points) to 4 s (630 irreducible k-points) on 4 vCPUs (Intel Xeon), summing to 11 s.", "Together these used 98 vCPU-minutes."]}}